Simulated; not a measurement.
{"formula": "Ba7La", "space_group": "Fm-3m", "property": "electric field gradients and quadrupole couplings", "method": {"name": "r²SCAN", "program": "dft", "known_error": "In our tests on 74 crystals, none a known magnet or with a U, 83 quadrupole couplings lay typically 10% from the measured ones, but small ones can be far off, and in four salts with nearly degenerate d orbitals Fe's Mössbauer splittings were mostly 1.6 to 3 times too large."}, "notes": ["The gradients are for atoms at rest. Vzz is the tensor's principal value of largest size. A coupling is the size of eQVzz/h, for the isotope's tabulated quadrupole moment Q (Stone, IAEA, INDC(NDS)-0833, 2021). A site's number counts its element's sites in the structure's order.", "The gradients are those of the magnetic state, whose order, uneven filling of the orbitals or slight distortion can give a site a gradient or an asymmetry that the structure's symmetry forbids. Where it makes a site's atoms differ, the largest is given. An NQR line leaves out the hyperfine field of that order, which would split it.", "The remaining notes are on the crystal's structure and ground state.", "r²SCAN can give a metal moments that are too large, or that the real one lacks, and can choose the wrong order."], "caution": "The crystal's structure or ground state is in some doubt; see the notes after the results.", "structure": {"cell": {"a": 12.54}, "sites": [["Ba", "4a", 0, 0, 0], ["Ba", "24d", 0, 0.25, 0.25], ["La", "4b", 0.5, 0.5, 0.5]], "relaxed_in": "r²SCAN", "starting_structure": "a calculated one from the Alexandria database"}, "values": {"sites": {"Ba1": {"Vzz_1e21_V_per_m2": 0.0}, "Ba2": {"Vzz_1e21_V_per_m2": -2.48, "asymmetry": 0.02, "Vzz_axis": "along ⟨110⟩", "isotope": "137Ba", "quadrupole_coupling_size_MHz": 14.1, "highest_NQR_line_MHz": 7.07}, "La": {"Vzz_1e21_V_per_m2": 0.0}}}, "ground_state": {"method": "r²SCAN", "program": "dft", "energy_above_hull_meV_per_atom": 79, "magnetic_order": "ferromagnetic", "kind_of_order_is_decided_in_this_method": false}, "notes_on_the_results": {"notes": ["The remaining notes are on the crystal's structure and ground state.", "The magnetic order is undecided, since the lowest states are too close to rank with confidence."]}, "run_times": {"this_property": ["r²SCAN single point with electric field gradients (8 atoms, 1,024 k-points, spin-polarised): 64 s on 16 vCPUs (Intel Xeon).", "r²SCAN single point with electric field gradients (8 atoms, 7×7×7 k-mesh, spin-polarised): 56 s on 4 vCPUs (AMD EPYC).", "Together these used 21 vCPU-minutes."]}}